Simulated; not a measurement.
{"formula": "LaB3O6", "space_group": "P2_1/c", "property": "spin–orbit splittings at the band edges", "method": {"name": "r²SCAN with spin–orbit coupling", "program": "dft", "known_error": "In our tests on 11 semiconductors with no atom heavier than tellurium, r²SCAN's split-off energies were typically 5% under the measured ones (in Carrier and Wei, arXiv:cond-mat/0403409), while its gaps are usually too narrow, and its spin splittings have had only one test against measurement (Sakano et al., arXiv:1205.3005)."}, "notes": ["The bands, and so the gap, were made self-consistent with spin–orbit coupling, with no atom moved.", "The crystal has an inversion, which with time reversal keeps every level twofold, so no band's spins are split.", "Coordinates of k are in the reciprocal axes of the conventional cell.", "The remaining notes are on the crystal's structure and ground state.", "The measured crystal that matches it was made under high pressure, and may be only metastable at normal pressure.", "The gap in r²SCAN is typically 20 to 30% too narrow, by our tests."], "structure": {"cell": {"a": 4.242, "b": 11.734, "c": 7.313, "beta": 91.14}, "sites": [["La", "4e", 0.2194, 0.1241, 0.3815], ["B", "4e", 0.1956, 0.0937, 0.874], ["B", "4e", 0.3112, 0.6218, 0.4274], ["B", "4e", 0.3233, 0.666, 0.7887], ["O", "4e", 0.153, 0.6275, 0.6104], ["O", "4e", 0.2066, 0.524, 0.3191], ["O", "4e", 0.2206, 0.7159, 0.3079], ["O", "4e", 0.2501, 0.5904, 0.9367], ["O", "4e", 0.3329, 0.1679, 0.7367], ["O", "4e", 0.3494, 0.1206, 0.0463]], "relaxed_in": "r²SCAN", "starting_structure": "a measured one from the Crystallography Open Database"}, "values": {"r²SCAN_gap_without_the_coupling_eV": 5.03, "r²SCAN_gap_with_the_coupling_eV": 4.99, "valence_top_at": "zone-boundary point k = (0.5, 0, 0)", "conduction_bottom_at": "zone-boundary point k = (0.5, 0, 0)", "valence_spin_splitting_meV": 0, "valence_spin_splitting_coefficient_α_eV_Å": 0, "conduction_spin_splitting_meV": 0, "conduction_spin_splitting_coefficient_α_eV_Å": 0}, "ground_state": {"method": "r²SCAN", "program": "dft", "energy_above_hull_meV_per_atom": 2, "magnetic_order": "none"}, "notes_on_the_results": {"notes": ["Without the coupling, neither edge is a threefold level that lies clear of the other bands, so no split-off energy is given."]}, "run_times": {"this_property": ["r²SCAN+SOC single point with band energies (40 atoms, 24 k-points, with a search for the band edges over many further k-points): 35 s on 16 vCPUs (AMD EPYC)."]}}